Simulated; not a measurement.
{"formula": "Sr3ZnTa2O9", "space_group": "P-3m1", "property": "point defect", "of": {"defect": "O vacancy", "site": ["O", "6i", 0.1699, 0.8301, 0.6738]}, "method": {"name": "r²SCAN supercell at one k-point, searched from several starting structures in PBEsol, corrected for its size, and set against HSE06's band edges", "program": "VASP 6.6.1, with our DFT code for the band edges and the permittivity, and pydefect 0.10.1 for the correction", "known_error": "Seven anion vacancies' levels were 0.6 eV from measured ones on average; formation energies were 0.5 eV off for Schottky and Frenkel pairs, nearly all in halides, and a like calculation of neutral oxygen vacancies was 0.8 eV off."}, "notes": ["Charges from +2 to −2 were calculated, in a supercell of 90 atoms whose images lie 9.8 Å apart. There, at one mean-value k-point, away from Γ, VASP relaxed 13 defect structures with PBEsol, and then, with r²SCAN, the best at each charge that the defect held. A relaxation stops, often at its first step in the second functional, once it is predicted to gain under 4 meV more in the first or 8 meV in the second, and that gain is counted. One that runs out of steps may have up to 50 meV left. The size correction (after Kumagai and Oba) uses a static permittivity taken as 46 to 73 by axis. In our DFT code's perturbation theory with r²SCAN a polar vibration is imaginary, at 39i cm⁻¹, so the crystal has no static permittivity of its own, and that vibration is taken as real and very soft. Of two sites it is on the one that is lowest at a charge of +2, by 0.93 eV in PBEsol. Its other charges were started only there, and on another site its levels may differ.", "The band edges are HSE06's, by our DFT code, 5.0 eV apart. Aligned by the mean electrostatic potential, HSE06's valence-band top lies 0.84 eV below r²SCAN's, and its conduction-band bottom 0.26 eV above r²SCAN's, whose gap is 3.87 eV with the supercell's settings. These values leave out spin–orbit coupling, which narrows the ground state's gap by 0.16 eV. Unless it is said below, a deep level stays put while those edges move, so its depth changes by that edge's shift.", "The remaining notes are on the crystal's structure and ground state.", "In a wide-gap oxide of Ti, V, Nb, Ta, Mo or W, the gap in r²SCAN is typically 0 to 15% below the measured edge of absorption, by our tests.", "With spin–orbit coupling a gap in r²SCAN is usually too narrow, so it needn't be nearer the real one than the gap without."], "caution": "Some of these results are doubtful; see the notes after them.", "values": {"stable_charges": null, "transition_levels": null, "formation_energy_with_fermi_level_at_valence_band_top_eV": null, "formation_energy_with_fermi_level_in_mid_gap_eV": null}, "structure": {"cell": {"a": 5.667, "c": 6.979}, "sites": [["Sr", "1a", 0, 0, 0], ["Sr", "2d", "1/3", "2/3", 0.3399], ["Zn", "1b", 0, 0, 0.5], ["Ta", "2d", "1/3", "2/3", 0.8228], ["O", "3e", 0.5, 0, 0], ["O", "6i", 0.1699, 0.8301, 0.6738]], "relaxed_in": "r²SCAN", "starting_structure": "a calculated one from the Materials Project"}, "ground_state": {"method": "r²SCAN", "program": "our DFT code", "energy_above_hull_meV_per_atom": 0, "magnetic_order": "none"}, "notes_on_the_results": {"notes": ["By its imaginary polar vibration the perfect crystal would distort at 0 K, and these numbers are for the undistorted form.", "The defect's levels aren't settled, since at a charge of −1 and −2 the whole cell rearranged. Started from the same rearrangement, the perfect supercell falls by 1.64 eV in PBEsol, so at the search's rough settings the crystal itself isn't stable.", "The study goes on without counting those runs of the defect, so none of the numbers below is settled. That leaves no calculated state at a charge of −1 and −2, though one there may be stable. It may lie far lower, so any formation energy below may be far too high, and any charge beyond those that were calculated is a guess. Started from the distortion around one of the defect's states, the perfect supercell falls by 1.58 eV in PBEsol, and each state's energy may hold a gain of that kind. As the Fermi level rises through the gap, the defect's charge goes from +2 to 0. (+2/0) lies 3.61 eV above the valence-band top and 1.36 eV below the conduction-band bottom. It takes more than one electron at once, but there the charge +1 lies 0.04 eV higher, so near that a negative U isn't shown.", "At a charge of +2, its nearest Ta (at first 1.91 Å away) moves about 0.2 Å outwards, and its nearest Zn (at first 2.06 Å away) moves about 0.15 Å outwards. At a charge of 0, its nearest Ta (at first 1.91 Å away) moves by under 0.05 Å on average, and its nearest Zn (at first 2.06 Å away) moves about 0.85 Å inwards.", "Formation energy, not settled: −0.98 eV with the Fermi level in mid-gap (−5.95 eV at the valence-band top and 1.27 eV at the conduction-band bottom), under the conditions of growth that favour the defect most, with a chemical potential, counted from the element at 0 K, of −3.42 eV for O, in equilibrium with solid Sr₄Ta₂O₉ from Alexandria, solid Sr₅Ta₄O₁₅ from the Materials Project and solid Sr₄Zn₅₁ from the Materials Project. Under the conditions that favour it least, it costs 2.32 eV more. Where the energy is below zero, the defect would form until it had moved the Fermi level.", "At a charge of 0 the defect can capture a hole from the valence-band top, which frees 3.57 eV. Its luminescence isn't settled, since its levels aren't, so these numbers are only for information. The atoms then move, by 11.4 amu^½ Å in mass-weighted distance, and give 1.70 eV to phonons, so the emission peaks at 1.87 eV. Of that relaxation, 0.31 eV is the correction for the cell's size, mostly for the ions' polarisation beyond it. The motion and its forces are only those within the cell. By the forces that set off that motion, the phonons' mean energy is 42 meV, and so the Huang–Rhys factor is 40. That makes the band 0.63 eV wide at half its height in the cold, and 0.77 eV at 300 K. The two states' parabolas cross 0.51 eV up, which is the classical barrier to capture without light. Any error in HSE06's gap passes into these energies. This capture is at the level (+1/0), 3.57 eV above the valence-band top and 1.40 eV below the conduction-band bottom. That isn't among the levels above, since the state at a charge of +1 misses being stable by 0.04 eV where it comes nearest. In that state, with one unpaired electron and 38% of the atoms' spin on one Ta, its nearest Ta (at first 1.91 Å away) moves about 0.1 Å outwards, and its nearest Zn (at first 2.06 Å away) moves about 0.05 Å outwards.", "At a charge of −1 and −2 at least one starting structure didn't settle, or rearranged the whole cell, and is left out.", "These further numbers aren't settled. States at a charge of −1 and −2 aren't counted, since the whole cell rearranged. If they are counted, then by r²SCAN's own states, at +2, +1, 0, −1 and −2, (0/−1) lies 0.36 eV below the conduction-band bottom, and (−1/−2) lies 0.00 eV below the conduction-band bottom. A rearranged cell's energy may include the 1.64 eV that the perfect supercell gains too."]}, "run_times": {"this_property": ["Our DFT code, r²SCAN single point (15 atoms, 4×4×4 k-mesh): 7 s on 4 vCPUs (AMD EPYC).", "Our DFT code, HSE06 single point with band energies (15 atoms, 36 k-points, bands at 4 k-points): 51 s on 16 vCPUs (AMD EPYC).", "Our DFT code, r²SCAN single point with band energies (15 atoms, 5×5×5 k-mesh, bands at 4 k-points): 9 s on 4 vCPUs (AMD EPYC).", "Our DFT code, r²SCAN DFPT Γ-point phonons, permittivity and Born charges with their ground state (15 atoms, 4×4×4 k-mesh, further k-points of its own for the field's response): 27 s on 16 vCPUs (AMD EPYC).", "pydefect, finite-size charge corrections, 16 runs: 2 to 3 s each on 4 vCPUs, summing to 33 s.", "Its runs, timed or not, include those on the perfect crystal, and any on an element, but not those behind its hull of competing phases."]}}